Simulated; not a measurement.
{"formula": "Na2MgGeO4", "space_group": "Pc", "property": "piezoelectric response", "method": {"name": "r²SCAN, from the Berry phases and stresses of strained cells, the Born charges and the vibrations at Γ, at 0 K", "program": "dft", "known_error": "In our tests of r²SCAN on three crystals like wurtzite, d₃₃ was 2 to 20% from the measured one, and a soft crystal's coefficients, or those whose electrons' and atoms' parts largely cancel, can be much further off."}, "notes": ["The coefficients are the independent ones of one domain, in Voigt's notation, with x along a and y in the plane of a and b. e is for a held strain, and d for a free crystal. Both change sign in the inverted crystal.", "The remaining notes are on the crystal's structure and ground state.", "The gap in r²SCAN is typically 20 to 30% too narrow, by our tests."], "structure": {"cell": {"a": 5.33, "b": 5.625, "c": 8.89, "beta": 126.78}, "sites": [["Na", "2a", 0, 0.1731, 0], ["Na", "2a", 0.2534, 0.3204, 0.7554], ["Mg", "2a", 0.7367, 0.3165, 0.2499], ["Ge", "2a", 0.4853, 0.1833, 0.5027], ["O", "2a", 0.1305, 0.2072, 0.4749], ["O", "2a", 0.4243, 0.2938, 0.2982], ["O", "2a", 0.5942, 0.1187, 0.031], ["O", "2a", 0.7715, 0.3477, 0.704]], "relaxed_in": "r²SCAN", "starting_structure": "a calculated one from the Materials Cloud three-dimensional crystals database, as copied in the data set Massive Atomic Diversity"}, "values": {"largest_longitudinal_e_C_per_m2": 0.92, "largest_longitudinal_d_pC_per_N": 14.9, "largest_shear_d_pC_per_N": 21.8, "size_of_hydrostatic_d_pC_per_N": 2.9, "largest_longitudinal_g_mV_m_per_N": 207, "largest_thickness_coupling_k2_percent": 12.9, "largest_shear_thickness_coupling_k2_percent": 22.1, "largest_clamped_film_e31f_C_per_m2": 1.0, "largest_harvesting_figure_GPa": 16.6, "e_C_per_m2": {"e11": -0.91, "e12": 0.35, "e13": 0.49, "e15": 0.07, "e24": -0.04, "e26": 0.31, "e31": 0.02, "e32": -0.04, "e33": 0.01, "e35": 0.31}, "d_pC_per_N": {"d11": -14.9, "d12": 1.2, "d13": 10.8, "d15": 1.5, "d24": -0.9, "d26": 11.7, "d31": 0.2, "d32": -0.6, "d33": 0.3, "d35": 6.9}, "elastic_constants_GPa": {"C11": 108, "C12": 37.9, "C13": 60.0, "C22": 114, "C23": 72.9, "C33": 120, "C44": 44.1, "C55": 44.9, "C66": 26.1, "C15": 0.1, "C25": -1.0, "C35": 0.2, "C46": -0.2}}, "ground_state": {"method": "r²SCAN", "program": "dft", "energy_above_hull_meV_per_atom": 0, "magnetic_order": "none"}, "notes_on_the_results": {"notes": ["The longitudinal e is largest in size along (x, y, z) = (−1.00, 0.00, 0.03), at +0.92 C/m². Of that, −0.21 comes from the electrons with the atoms held, and +1.13 from the atoms' shifts.", "A plate's most nearly longitudinal thickness vibration has a coupling k² of up to 12.9%, with the plate's normal along (x, y, z) = (−1.00, 0.00, 0.02). Along it, the static permittivity with the cell held is 5.9, and the stiffness against stretching is 108 GPa. A shear thickness vibration's k² is up to 22.1%, with the normal along (x, y, z) = (0.84, 0.00, 0.54). Its motion is along (x, y, z) = (−0.61, 0.00, 0.80), with an e of 0.64 C/m² in size and a stiffness at zero field of 29.2 GPa. The static permittivity along that normal is 5.6.", "In a film that its substrate holds in the plane, the transverse coefficient e₃₁,f, which is the charge on its faces for a stretch in the plane, is up to 1.00 C/m² in size, with the film's normal along (x, y, z) = (−1.00, 0.00, 0.03). With that normal, e₃₁,f is −1.00 C/m² for a stretch along (x, y, z) = (0.03, 0.00, 1.00), against −0.68 for one across that. Of the −1.00, +0.26 comes from the electrons with the atoms held, and −1.26 from the atoms' shifts. The harvesting figure e₃₁,f²/ε is up to 16.6 GPa, with the normal along (x, y, z) = (−1.00, 0.00, 0.03), where the film's relative permittivity is 6.8.", "In size, the largest longitudinal d is 14.9 pC/N, along a. The largest voltage coefficient g of a plate with electrodes on its faces, which is d over the free crystal's permittivity, both along its normal, is 207 mV m/N, along a. The largest shear coefficient of any cut is 21.8 pC/N in size, with the field along (x, y, z) = (0.85, 0.00, 0.53), and the shear in a plane that contains the field. The hydrostatic coefficient, which is the polarisation that an equal pressure on all sides gives, is 2.9 pC/N in size."]}, "run_times": {"this_property": ["r²SCAN DFPT Γ-point phonons, permittivity and Born charges with their ground state (16 atoms, 48 k-points, further k-points of its own for the field's response): 2.4 min on 4 vCPUs (Intel Xeon 6975P-C).", "r²SCAN single point with Berry-phase polarisation, 5 runs (16 atoms, 100 k-points): 12 to 20 s each on 4 vCPUs, summing to 92 s.", "r²SCAN single point with Berry-phase polarisation, 4 runs (16 atoms, 100 k-points): 6 to 11 s each on 16 vCPUs (AMD EPYC), summing to 36 s.", "Together these used 25 vCPU-minutes."]}}